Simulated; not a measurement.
{"formula": "Mg2Ir3Zn3", "space_group": "Amm2", "property": "relaxed structure and formation energy", "method": {"name": "r²SCAN", "program": "dft", "known_error": "On alloys and other crystals with few anions or none in our tests, it missed measured formation enthalpies by 0.05 eV per atom and volumes by 1.5% on average. Its competing phases and elements may have used any of our builds. Put on one zero, their energies agreed within 0.13 meV per atom in nine of ten, but about one magnetic run in fifty ended in another state."}, "notes": ["A learned potential took the relaxation's first steps, and DFT finished it. No distortion of lower symmetry was looked for, except any that an order of spins or orbitals brings, so the crystal may be unstable against one.", "The values with spin–orbit coupling rest on a further run, with no atom moved. All the others leave it out.", "The hull is built from a list of measured and predicted phases of these elements, in the same method. Most of those were relaxed by a learned potential and then loosely by DFT, which in a few left the potential's cell as it was.", "In our tests the cohesive energies of 22 transition metals missed by 0.4 eV per atom on average, and a compound carries its elements' errors in proportion.", "The states at the Fermi level are averaged over about 0.1 eV.", "A label such as Ir1 counts that element's sites, in the structure's order.", "The formation energy is relative to hcp Mg, fcc Ir and hcp Zn.", "Our list of phases has no other structure of this formula, so none was compared."], "structure": {"cell": {"a": 2.867, "b": 11.842, "c": 7.002}, "sites": [["Mg", "4d", 0, 0.1241, 0], ["Ir", "2b", 0.5, 0, 0.2574], ["Ir", "4e", 0.5, 0.1833, 0.6826], ["Zn", "2a", 0, 0, 0.6211], ["Zn", "4d", 0, 0.1684, 0.3715]], "relaxed_in": "r²SCAN", "before_relaxation": {"source": "a calculated one from the Alexandria database", "space_group": "Amm2", "cell": {"a": 2.886, "b": 11.989, "c": 7.095}, "sites": [["Mg", "4d", 0, 0.1239, 0], ["Ir", "2b", 0.5, 0, 0.2555], ["Ir", "4e", 0.5, 0.1837, 0.6837], ["Zn", "2a", 0, 0, 0.6248], ["Zn", "4d", 0, 0.168, 0.3726]]}}, "values": {"formation_energy_eV_per_atom": -0.308, "energy_above_hull_meV_per_atom": 52, "cohesive_energy_eV_per_atom": 3.96, "band_gap_eV": 0.0, "states_at_fermi_level_per_eV_per_atom": 0.44, "unenhanced_sommerfeld_coefficient_mJ_per_K2_per_mol_of_atoms": 1.03, "density_g_per_cm3": 11.47, "volume_Å3_per_atom": 14.86, "magnetic_order": "none", "formation_energy_with_spin_orbit_eV_per_atom": -0.299, "band_gap_with_spin_orbit_eV": 0.0, "states_at_fermi_level_with_spin_orbit_per_eV_per_atom": 0.48, "dimensions_of_bonding": 3, "is_polar": true, "nearest_neighbours_Å": {"Ir–Zn": 2.58, "Mg–Zn": 2.62}, "neighbours": {"Mg": "3 Zn (1 at 2.62, 1 at 2.65 and 1 at 3.03 Å), 6 Ir (2 at 2.73, 2 at 2.74 and 2 at 2.98 Å) and 3 Mg (2 at 2.87 and 1 at 2.94 Å)", "Ir1": "6 Zn (4 at 2.58 and 2 at 2.92 Å), 4 Mg at 2.73 Å and 2 Ir at 2.87 Å", "Ir2": "6 Zn (2 at 2.61, 2 at 2.62 and 2 at 2.64 Å), 4 Mg (2 at 2.74 and 2 at 2.98 Å) and 2 Ir at 2.87 Å", "Zn1": "6 Ir (4 at 2.64 and 2 at 2.92 Å), 4 Zn (2 at 2.65 and 2 at 2.87 Å) and 2 Mg at 3.03 Å", "Zn2": "6 Ir (2 at 2.58, 2 at 2.61 and 2 at 2.62 Å), 2 Mg at 2.62 and 2.65 Å and 3 Zn (1 at 2.65 and 2 at 2.87 Å)"}, "lowest_mixture_of_other_formulas": [{"formula": "MgIrZn", "space_group": "Imma", "share_of_atoms": 0.529, "formation_energy_eV_per_atom": -0.384, "structure_is_by_analogy": true}, {"formula": "Ir4Zn9", "space_group": "I4/mmm", "share_of_atoms": 0.287, "formation_energy_eV_per_atom": -0.305, "structure_is_from": "our own calculations"}, {"formula": "Mg2Ir3", "space_group": "C2/m", "share_of_atoms": 0.184, "formation_energy_eV_per_atom": -0.377, "structure_is_from": "the Materials Project"}], "energy_above_that_mixture_meV_per_atom": 52}, "notes_on_the_results": {"notes": ["No lower state came from starting with parallel or opposed spins. The first, coarse run had moments, which died in the relaxation."]}, "run_times": {"relaxation_and_ground_state": ["The learned potential PET-MAD, first guess at the structure, which DFT may not use (8 atoms): 15 s on 4 vCPUs (AMD EPYC).", "r²SCAN single point, 9 runs (8 atoms): from 12 s (252 k-points, light settings) to 31 s (252 k-points, spin-polarised, light settings) on 4 vCPUs (AMD EPYC), summing to 3.2 min.", "r²SCAN single point, 4 runs (16 atoms, spin-polarised, light settings): from 10 s (135 k-points) to 13 s (144 k-points) on 16 vCPUs (AMD EPYC), summing to 45 s.", "r²SCAN relaxation, 2 runs (8 atoms, 320 k-points, spin-polarised, 5 steps): 17 to 25 s each on 16 vCPUs (AMD EPYC).", "r²SCAN single point with band energies (8 atoms, 420 k-points, bands at 311 k-points): 16 s on 16 vCPUs (AMD EPYC).", "r²SCAN single point with density of states (8 atoms, 150 k-points, 1,200-point k-mesh for the density of states): 34 s on 4 vCPUs (AMD EPYC).", "r²SCAN+SOC single point with density of states (8 atoms, 150 k-points, 1,200-point k-mesh for the density of states): 21 s on 16 vCPUs (AMD EPYC).", "Together these used 49 vCPU-minutes."]}}